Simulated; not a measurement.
{"material": "amorphous Sc₀.₆Ti₀.₄O₁.₇ on Si", "family": "amorphous insulators on silicon, germanium and other cubic channels", "design": {"channel": "Si", "host": "Sc", "guest": "Ti", "share": 0.4, "nitrogen": 0}, "what": "one cell of amorphous Sc₀.₆Ti₀.₄O₁.₇", "formula": "Sc24Ti16O68", "method": "Quenched from the melt with the learned potential PET-MAD, which also gave the vibrations, and relaxed with its cell in r²SCAN (our DFT code). The gap with vibrations is from one snapshot, so its difference from the gap at rest is noisy. A gap is at Γ. It passes over one filled level for every 20 anions, and up to as many empty ones that are spread over fewer than ten atoms. The optical permittivity is from r²SCAN in VASP.", "check_against_measurements": {"summary": "This method failed its check, against internal photoemission from one group on 12 channels and photoemission from seven groups on silicon. Between channels, a change in the insulator's conduction edge over the channel's valence edge was 0.68 eV off (root mean square), where 0.5 was allowed and predicting no change gives 0.70. A change of insulator was 0.69 eV off for electrons, against 0.64, and 0.87 for holes, against 0.92. Without silica, both were about twice as far off as predicting no change. Against internal photoemission, the conduction edges of insulators other than silica lay 0.5 eV too low on silicon, on average, and 0.5 eV too high on germanium. Barriers for holes were 0.7 eV too high on average, and Al₂O₃'s and HfO₂'s on silicon 0.9 to 2.3 eV too high. Nine of the alloy channels weren't compared, SiGe among them. The channel's gap, which the barrier for electrons subtracts, is unchecked, as are the density, the permittivity and the bonds.", "properties": {}}, "caveats": ["By our own rule, a cell is partly crystallised if its cations' strongest Bragg peak is over half a perfect crystal's. Glassy ones have 0.15 to 0.4 of it, and some lie between.", "The hybrid's gaps of these glasses can miss those of real films by about 2 eV either way. Silica's is 9.9 eV against a measured 8.9 (Afanas'ev and Stesmans, 2000)."], "quench_ps": 13.8, "partly_crystallised": false, "density_g_cm3": 3.612, "optical_permittivity_zz": 4.526, "gap_ev": {"r2scan": 3.754, "hse06": 4.995, "dielectric_dependent_pbe0": 5.476, "dielectric_dependent_pbe0_with_vibrations": 5.206}, "cations": {"Sc": {"anions_around": 5.958, "median_bond_angstrom": 2.109}, "Ti": {"anions_around": 5.25, "median_bond_angstrom": 1.898}}, "largest_force_left_ev_angstrom": 0.035, "structure_from_learned_potential": {"lattice_angstrom": [[11.134, 0.0, 0.0], [0.0, 11.134, 0.0], [0.0, 0.0, 11.134]], "sites_fractional": [["Ti", 0.9984, 0.2435, 0.8348], ["Sc", 0.1634, 0.659, 0.4812], ["Ti", 0.056, 0.9056, 0.941], ["O", 0.4103, 0.1355, 0.8127], ["Sc", 0.5316, 0.9666, 0.8082], ["O", 0.6108, 0.2781, 0.9241], ["Sc", 0.7894, 0.1137, 0.5014], ["Ti", 0.3978, 0.7979, 0.2935], ["O", 0.1179, 0.1722, 0.734], ["O", 0.9268, 0.8137, 0.9251], ["O", 0.8374, 0.554, 0.968], ["Ti", 0.3645, 0.1077, 0.9758], ["O", 0.9664, 0.3505, 0.7096], ["O", 0.909, 0.1081, 0.8569], ["O", 0.9409, 0.0196, 0.5745], ["O", 0.7471, 0.8833, 0.2123], ["Ti", 0.9883, 0.8837, 0.6519], ["O", 0.7561, 0.1176, 0.0687], ["Sc", 0.3026, 0.1279, 0.2991], ["Ti", 0.7117, 0.4433, 0.8955], ["Sc", 0.6195, 0.9788, 0.3203], ["Sc", 0.3469, 0.834, 0.9872], ["O", 0.738, 0.3833, 0.1239], ["O", 0.4695, 0.5672, 0.706], ["Ti", 0.5645, 0.2369, 0.728], ["O", 0.2133, 0.0351, 0.5574], ["O", 0.2691, 0.5106, 0.4226], ["Sc", 0.2022, 0.4265, 0.0321], ["Sc", 0.1408, 0.6803, 0.159], ["O", 0.6941, 0.5738, 0.7974], ["O", 0.2142, 0.4547, 0.7021], ["O", 0.481, 0.0878, 0.4011], ["O", 0.0824, 0.8175, 0.5392], ["O", 0.124, 0.1194, 0.3515], ["O", 0.2549, 0.5352, 0.1769], ["Ti", 0.8744, 0.5549, 0.4195], ["O", 0.2829, 0.6594, 0.6131], ["Sc", 0.2482, 0.0421, 0.7403], ["O", 0.4066, 0.9445, 0.6738], ["Sc", 0.8723, 0.5125, 0.1463], ["Ti", 0.7033, 0.2478, 0.208], ["O", 0.3611, 0.2853, 0.374], ["O", 0.0976, 0.2787, 0.9664], ["O", 0.954, 0.4583, 0.3054], ["O", 0.6406, 0.1856, 0.5822], ["Ti", 0.7597, 0.1677, 0.9157], ["Sc", 0.5385, 0.6554, 0.8617], ["O", 0.948, 0.2053, 0.1967], ["O", 0.4627, 0.4354, 0.2007], ["O", 0.2874, 0.9463, 0.3383], ["O", 0.0231, 0.0094, 0.0682], ["Sc", 0.1155, 0.9253, 0.3886], ["O", 0.2421, 0.0039, 0.9249], ["O", 0.6583, 0.0931, 0.7985], ["O", 0.0936, 0.9229, 0.7733], ["O", 0.9187, 0.2233, 0.4661], ["O", 0.3108, 0.7574, 0.1497], ["O", 0.6224, 0.6897, 0.5544], ["O", 0.7662, 0.596, 0.2774], ["O", 0.4953, 0.8992, 0.2286], ["O", 0.3562, 0.7577, 0.8236], ["Sc", 0.4225, 0.6005, 0.1091], ["O", 0.1433, 0.7739, 0.9918], ["O", 0.4955, 0.7314, 0.0131], ["Sc", 0.8746, 0.0348, 0.1833], ["Sc", 0.6349, 0.5177, 0.6301], ["Sc", 0.4446, 0.7524, 0.6407], ["O", 0.5183, 0.4644, 0.4826], ["O", 0.2792, 0.1095, 0.1265], ["O", 0.5654, 0.4964, 0.9823], ["O", 0.9448, 0.6987, 0.1579], ["O", 0.8478, 0.8043, 0.6754], ["O", 0.4446, 0.2999, 0.6329], ["Sc", 0.5233, 0.2665, 0.4614], ["Ti", 0.0743, 0.4295, 0.6226], ["Sc", 0.3625, 0.4725, 0.5881], ["Ti", 0.8549, 0.7808, 0.2688], ["O", 0.367, 0.2935, 0.0041], ["O", 0.3053, 0.5449, 0.9488], ["O", 0.8493, 0.7312, 0.4366], ["O", 0.4238, 0.8091, 0.4649], ["O", 0.6504, 0.3276, 0.3422], ["O", 0.6963, 0.9375, 0.4843], ["O", 0.0561, 0.5385, 0.0505], ["O", 0.9586, 0.9096, 0.2965], ["O", 0.583, 0.8045, 0.7611], ["Sc", 0.0732, 0.156, 0.554], ["Sc", 0.2393, 0.6202, 0.7973], ["Sc", 0.0241, 0.2909, 0.3373], ["Ti", 0.3044, 0.4182, 0.293], ["O", 0.7668, 0.4858, 0.5033], ["O", 0.5539, 0.213, 0.1529], ["O", 0.1223, 0.3266, 0.5067], ["O", 0.0162, 0.5572, 0.5262], ["O", 0.0537, 0.6179, 0.8073], ["O", 0.1528, 0.745, 0.3275], ["Sc", 0.3788, 0.9778, 0.5005], ["Sc", 0.1039, 0.1681, 0.1104], ["O", 0.4873, 0.6536, 0.2774], ["O", 0.7488, 0.1086, 0.3141], ["Sc", 0.5986, 0.5128, 0.3278], ["Ti", 0.5124, 0.3409, 0.0514], ["Ti", 0.9733, 0.6489, 0.9399], ["Ti", 0.7407, 0.7953, 0.5531], ["O", 0.6637, 0.3671, 0.7346], ["O", 0.1817, 0.322, 0.2153], ["O", 0.4674, 0.9815, 0.9817], ["O", 0.839, 0.3159, 0.9013]]}, "structure_after_r2scan": {"lattice_angstrom": [[10.6, -0.161, 0.064], [-0.161, 11.268, -0.468], [0.064, -0.468, 11.31]], "sites_fractional": [["Ti", 0.9936, 0.2581, 0.8419], ["Sc", 0.1869, 0.6733, 0.4896], ["Ti", 0.0815, 0.9158, 0.9334], ["O", 0.4152, 0.1338, 0.806], ["Sc", 0.5092, 0.9596, 0.7968], ["O", 0.6057, 0.2677, 0.9296], ["Sc", 0.784, 0.126, 0.4744], ["Ti", 0.3417, 0.7898, 0.2939], ["O", 0.1071, 0.1921, 0.7325], ["O", 0.9535, 0.8014, 0.9476], ["O", 0.8487, 0.5284, 0.9787], ["Ti", 0.3636, 0.131, 0.9829], ["O", 0.9636, 0.3775, 0.7269], ["O", 0.92, 0.1138, 0.8752], ["O", 0.9478, 0.0278, 0.5438], ["O", 0.736, 0.85, 0.1954], ["Ti", 0.9854, 0.9052, 0.6372], ["O", 0.7427, 0.0888, 0.0604], ["Sc", 0.3059, 0.114, 0.3026], ["Ti", 0.7134, 0.4344, 0.8903], ["Sc", 0.6041, 0.9486, 0.2987], ["Sc", 0.4021, 0.8419, 0.0312], ["O", 0.7232, 0.3536, 0.1356], ["O", 0.4751, 0.5664, 0.7015], ["Ti", 0.5549, 0.2239, 0.726], ["O", 0.2182, 0.067, 0.5609], ["O", 0.29, 0.5109, 0.4122], ["Sc", 0.2386, 0.4332, 0.9627], ["Sc", 0.1392, 0.6385, 0.1605], ["O", 0.7065, 0.574, 0.8055], ["O", 0.2124, 0.4669, 0.7819], ["O", 0.4713, 0.0714, 0.4027], ["O", 0.0898, 0.8324, 0.5296], ["O", 0.1186, 0.1358, 0.3682], ["O", 0.2585, 0.5016, 0.1456], ["Ti", 0.8936, 0.5621, 0.4317], ["O", 0.2642, 0.6431, 0.6452], ["Sc", 0.2388, 0.0647, 0.7407], ["O", 0.3679, 0.9313, 0.6792], ["Sc", 0.8353, 0.5026, 0.1602], ["Ti", 0.7118, 0.213, 0.2129], ["O", 0.3674, 0.2799, 0.3601], ["O", 0.0905, 0.3072, 0.9721], ["O", 0.9438, 0.459, 0.2988], ["O", 0.6348, 0.1688, 0.5852], ["Ti", 0.752, 0.1527, 0.9173], ["Sc", 0.5346, 0.6336, 0.8758], ["O", 0.9273, 0.1927, 0.1912], ["O", 0.4791, 0.445, 0.2164], ["O", 0.2591, 0.9412, 0.3507], ["O", 0.0368, 0.005, 0.0724], ["Sc", 0.0799, 0.961, 0.4039], ["O", 0.2078, 0.0838, 0.9255], ["O", 0.6585, 0.0827, 0.7947], ["O", 0.0871, 0.9384, 0.768], ["O", 0.9235, 0.245, 0.4785], ["O", 0.2994, 0.7318, 0.1341], ["O", 0.604, 0.6693, 0.5241], ["O", 0.7317, 0.5962, 0.2751], ["O", 0.4449, 0.9014, 0.2116], ["O", 0.4283, 0.7733, 0.8298], ["Sc", 0.4415, 0.5957, 0.1166], ["O", 0.2142, 0.8247, 0.9428], ["O", 0.5358, 0.726, 0.0345], ["Sc", 0.8683, 0.9976, 0.159], ["Sc", 0.6437, 0.5097, 0.6356], ["Sc", 0.4409, 0.7372, 0.637], ["O", 0.5209, 0.4404, 0.495], ["O", 0.2839, 0.1155, 0.1306], ["O", 0.5847, 0.4891, 0.9971], ["O", 0.945, 0.665, 0.171], ["O", 0.846, 0.8192, 0.6587], ["O", 0.4302, 0.2847, 0.6345], ["Sc", 0.5211, 0.2539, 0.4635], ["Ti", 0.0764, 0.4764, 0.674], ["Sc", 0.3503, 0.4482, 0.5966], ["Ti", 0.8456, 0.7625, 0.2702], ["O", 0.3735, 0.3062, 0.0103], ["O", 0.3628, 0.5712, 0.9392], ["O", 0.8518, 0.7263, 0.4312], ["O", 0.3655, 0.7856, 0.473], ["O", 0.6853, 0.2649, 0.3677], ["O", 0.6834, 0.9189, 0.4547], ["O", 0.1117, 0.5918, 0.9797], ["O", 0.9557, 0.8968, 0.2827], ["O", 0.599, 0.8486, 0.6736], ["Sc", 0.0891, 0.2015, 0.5559], ["Sc", 0.2436, 0.6572, 0.8317], ["Sc", 0.0047, 0.2883, 0.3255], ["Ti", 0.3049, 0.407, 0.2834], ["O", 0.7775, 0.4925, 0.509], ["O", 0.5455, 0.2026, 0.1611], ["O", 0.1685, 0.3701, 0.5668], ["O", 0.0321, 0.5646, 0.5288], ["O", 0.0344, 0.6266, 0.7728], ["O", 0.1767, 0.7135, 0.3211], ["Sc", 0.3625, 0.9673, 0.5085], ["Sc", 0.1047, 0.1775, 0.0911], ["O", 0.4705, 0.6774, 0.2863], ["O", 0.7511, 0.0678, 0.2944], ["Sc", 0.5708, 0.5579, 0.3673], ["Ti", 0.5411, 0.3364, 0.0763], ["Ti", 0.9626, 0.6394, 0.918], ["Ti", 0.7104, 0.8051, 0.5544], ["O", 0.6484, 0.3658, 0.7382], ["O", 0.1643, 0.3114, 0.2293], ["O", 0.4627, 0.9989, 0.9733], ["O", 0.8287, 0.308, 0.8979]]}, "run_times": ["r²SCAN and HSE06 on the channel's crystal in our DFT code (8 atoms): 26 s on 16 vCPUs (Intel Xeon).", "melt, quench and vibrations of the glass with PET-MAD, 6 runs (108 atoms): 1,281 to 2,616 s each on 4 vCPUs (AMD EPYC, Intel Xeon).", "r²SCAN relaxation of the glass in our DFT code, 6 runs (108 atoms): 129 to 663 s each on 16 vCPUs (AMD EPYC, Intel Xeon).", "levels of the glass in our DFT code, once with HSE06 and twice with dielectric-dependent PBE0, 6 runs (108 atoms): 391 to 522 s each on 16 vCPUs (AMD EPYC, Intel Xeon).", "melt and quench of the insulator on the channel with PET-MAD, 10 runs (220 atoms): 527 to 1,508 s each on 16 vCPUs (AMD EPYC, Intel Xeon).", "r²SCAN relaxation of the stack in our DFT code, 10 runs (220 atoms): 136 to 450 s each on 16 vCPUs (AMD EPYC, Intel Xeon)."]}